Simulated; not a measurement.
{"formula": "YCo2RhB2", "space_group": "Cmmm", "property": "altermagnetism and spin splitting", "method": {"name": "r²SCAN", "program": "dft", "known_error": "Its classing of a given order agreed with a second analysis for all 137 antiferromagnets in our tests, so it is as sure as the calculated order and structure."}, "notes": ["In the calculated order, spins are opposed in all of the Co–Co pairs at 2.54 Å and in none at 3.00 Å. The real crystal's pattern can be another.", "The remaining notes are on the crystal's structure and ground state.", "r²SCAN puts the magnetic metals Cr, Fe and Co too low in energy beside many of their compounds, so one that has been made can seem unstable, most of all where that element is among its competing phases.", "r²SCAN can give a metal moments that are too large, or that the real one lacks, and can choose the wrong order."], "values": {"is_altermagnet": false, "largest_spin_moment_within_a_sphere_μB": 0.72, "best_other_order_less_best_altermagnet_meV_per_magnetic_atom": -12}, "structure": {"cell": {"a": 5.08, "b": 9.074, "c": 3.004}, "sites": [["Y", "2a", 0, 0, 0], ["Co", "4f", 0.25, 0.25, 0.5], ["Rh", "2c", 0.5, 0, 0.5], ["B", "4i", 0, 0.3207, 0]], "relaxed_in": "r²SCAN", "starting_structure": "a calculated one, made by putting other elements into a structure from the Materials Project or the Crystallography Open Database and relaxing it with the learned potential PET-OMat"}, "ground_state": {"method": "r²SCAN", "program": "dft", "energy_above_hull_meV_per_atom": 31, "magnetic_order": "antiferromagnetic"}, "notes_on_the_results": {"notes": ["It isn't an altermagnet, since a translation takes one spin's atoms to the other's, which makes the two spins' bands the same at every k-point. Of the orders that were searched, the best altermagnet lies 12 meV per Co higher. That compares the best order of each sort on the structure and k-points of the search's rougher runs, and so leaves out what each gains by relaxing."]}}